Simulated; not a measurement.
{"property": "adsorption energy", "adsorbate": "C2H6", "adsorbate_name": "ethane", "adsorbate_formula": "C2H6", "surface": "bare bixbyite Y₂O₃(111)", "series": ["Adsorption of ethyl compounds, EtX, on bare bixbyite Y₂O₃(111), changing the head group X", "Adsorption of C2H6 on bare oxides, changing the oxide", "Adsorption of C2H6 on bixbyite Y₂O₃(111), changing how the surface is ended"], "definition": "The energy of the slab with one adsorbate, less those of the relaxed clean slab and the free adsorbate, so that a negative one means binding. It has no zero-point, thermal or spin–orbit term.", "method": "Plane-wave PAW DFT, with a dipole correction and Gaussian smearing of 0.01 eV, extrapolated to none. r²SCAN+rVV10 relaxed the slabs at a cutoff of 570 eV with the Γ point. rev-vdW-DF2, RPBE-D3, HSE06-D3 and ωB97M-V are self-consistent single points on those structures, at 510 eV (570 for ωB97M-V). D3 is the dftd3 library's, with zero damping for RPBE and Becke–Johnson damping for HSE06. The free adsorbate is in a box, at Γ. The DFT code's cutoffs are the middle of a smooth edge, and its single points have its search for lower electronic states. The slab's runs have no spin, and that with the adsorbate was tested for a magnetic state.", "slab": "The slab was cut from the bulk crystal, with 3 trilayers, of which the lowest is held. Its back is bare and relaxed. Its cell has 72 O and 48 Y, and one adsorbate on one side, which is 0.52 per nm².", "search": "The learned potential PET-MAD with D3 proposed poses from 80 starts and 48 further moves. DFT took a few steps in 10 trials, and went on to relax 4. The search was for the whole molecule, and didn't look for its reactions, whose products may lie much lower. Starts were put in contact, so a barrier may lie between the gas and a structure here.", "known_errors": "Against 25 measured energies of small molecules on bare MgO, TiO₂ and ZnO, r²SCAN+rVV10 passed our check. It missed them by 0.12 eV on average (20% of their mean), always binding too strongly, and changes between like cases by 0.08 eV (23%). The other methods' errors in the energies were 9% in rev-vdW-DF2, 17% in RPBE-D3, 24% in HSE06-D3 and 19% in ωB97M-V. In 76 adsorptions of molecules on silicon and, less often, its oxide and nitride, mostly weak ones, the mean differences from our values corrected to CCSD(T) were 8% (0.05 eV) for r²SCAN+rVV10, 10% for rev-vdW-DF2, 12% for ωB97M-V, 15% for RPBE-D3 and 17% for HSE06-D3. In 70 random cases, two searches that were at least as thorough as this one differed by over 0.05 eV in five (by up to 1.2 eV, or about 50%), and in a sixth only one of them found a minimum with the molecule whole. So a lower structure is missed in a few per cent or more. In 25 cases, 1.3 to 2 times the area moved the energy by 0.02 eV on average (1%), and 0.19 at most. In 27 cases on nine crystalline faces, a slab half as thick again moved it by 0.01 eV on average (1%) and 0.08 at most, but on rutile TiO₂(110) the thickness moved it by up to 0.3 eV (12%).", "adsorption_energy_eV": {"r²SCAN+rVV10": -0.5, "rev-vdW-DF2": -0.39, "RPBE-D3": -0.42, "HSE06-D3": -0.54, "ωB97M-V": -0.51}, "agreement": "The 5 functionals agree on the sign. They span 0.15 eV, or 30% of r²SCAN+rVV10's value.", "log10_of_the_desorption_rate_per_s": {"about": "Only an estimate, which takes the binding energy for the barrier. Its prefactor of 1e15 per second is assumed, and could be off by two or three powers of ten. Each 0.1 eV of error in the energy is about another, and r²SCAN+rVV10 mostly binds too strongly, so the true rate is probably higher, and may lie outside the range. A reaction may come first.", "150 °C": {"r²SCAN+rVV10": 9, "range_over_the_functionals": [9, 10]}, "300 °C": {"r²SCAN+rVV10": 11, "range_over_the_functionals": [10, 12]}}, "in_r²SCAN+rVV10": {"geometry": {"about": "A bond here is a distance within 0.4 Å of the sum of two covalent radii, or 0.3 Å with H, and a partial one within about 0.7 Å.", "binding": "Its H is near enough to the surface's Y for a long or partial bond.", "bonds_to_the_surface": {"adsorbate H (which had bonds to 1 C) to surface Y (which had bonds to 5 O)": {"ang": [2.64], "bond_index_ICOBI": [0.02]}}, "height_of_its_lowest_C_over_the_outermost_O_ang": 1.45, "its_most_changed_bonds_free_and_adsorbed_ang": {"C–H": [[1.091, 1.099], [1.091, 1.097], [1.091, 1.097], [1.091, 1.093]], "C–C": [[1.522, 1.523]]}, "largest_move_in_the_slab_but_for_H_ang": {"O": 0.03}, "shortest_distance_to_its_periodic_images_ang": 11.93}, "parts_of_the_energy_eV": {"straining_the_slab": 0.01, "straining_the_adsorbate": 0.01, "joining_the_two_in_those_shapes": -0.52}, "rVV10's_term_within_the_whole_eV": -0.22, "bader_charges_e": {"net_on_the_adsorbate's_atoms": -0.03, "at_its_closest_bonds_before_and_after": {"adsorbate H (which had bonds to 1 C)": [-0.02, -0.08], "surface Y (which had bonds to 5 O)": [2.18, 2.18]}}, "dipole_of_the_free_adsorbate_debye": 0.0, "shift_of_the_vacuum_level_on_adsorption_eV": -0.17, "other_relaxed_structures": [{"binding": "Its C is near enough to the surface's Y for a long or partial bond.", "closest_bonds": ["adsorbate C (which had bonds to 1 C and 3 H) to surface Y (which had bonds to 5 O), 3.13 Å"], "energy_from_the_same_zero_eV": -0.47}], "structure": {"about": "In Å, from the slab's nearest atom, with z along the outward normal.", "cell_ang": [[14.966, 0.0, 0.0], [-7.483, 12.961, 0.0], [0.0, 0.0, 29.0]], "adsorbate": ["C 3.85 0.04 1.91", "C 2.58 0.82 2.23", "H 3.78 -0.99 2.28", "H 4.74 0.49 2.35", "H 4.00 0.00 0.82", "H 2.44 0.91 3.31", "H 1.69 0.33 1.84", "H 2.65 1.84 1.84"], "nearest_atoms_of_the_slab": ["O 0.00 0.00 0.00", "O 5.44 -0.80 -1.21", "Y 3.90 -2.32 -0.44", "Y 5.89 1.35 -0.58", "Y 1.72 1.13 -0.79", "O 3.70 2.15 -0.94", "O 2.39 -0.92 -1.35", "O 2.06 -3.09 0.46", "Y 0.41 -2.08 -0.59", "O 5.85 -3.23 0.15", "O 7.80 0.35 0.01", "O 0.06 2.69 -0.90"]}}, "orbital_levels_from_the_vacuum_eV": {"about": "A thin slab's edges differ from a thick crystal's, and may be those of either face. An empty level within 1.2 eV of the vacuum is left out.", "r²SCAN+rVV10": {"clean_slab_over_the_whole_zone": {"highest_filled": -5.7, "lowest_empty": -2.19}, "free_adsorbate": {"highest_filled": -8.42}, "with_the_adsorbate_on_the_mesh": {"highest_filled": -5.54, "lowest_empty": -2.0, "shares_of_those_on_the_adsorbate": [0.0, 0.04]}}, "HSE06": {"clean_slab_over_the_whole_zone": {"highest_filled": -6.37, "lowest_empty": -1.99}, "free_adsorbate": {"highest_filled": -9.18}, "with_the_adsorbate_on_the_mesh": {"highest_filled": -6.21, "lowest_empty": -1.8, "shares_of_those_on_the_adsorbate": [0.0, 0.04]}}}, "runs_below": "They are those on the slab with its adsorbate, and any that ran out of memory. The references' had like inputs, and are left out with their warnings. The first steps were stopped after six on purpose, which the DFT code can call a failure.", "run_times": ["search for poses with the learned potential PET-MAD-S 1.6.0 and D3 (128 atoms): 1,846 s on 16 vCPUs (AMD EPYC).", "r²SCAN+rVV10 first steps from several poses in the DFT code, 3 runs (128 atoms): 290 to 1,691 s each on 8 vCPUs (AMD EPYC, Intel Xeon).", "r²SCAN+rVV10 relaxation, 4 runs (128 atoms): 45 to 291 s each on 8 vCPUs (AMD EPYC).", "r²SCAN+rVV10 single point, 2 runs (128 atoms): 133 to 574 s each on 16 vCPUs (AMD EPYC, Intel Xeon).", "rev-vdW-DF2 and RPBE single points (128 atoms): 166 s on 8 vCPUs (Intel Xeon).", "HSE06 single point (128 atoms): 510 s on 8 vCPUs (AMD EPYC).", "run in the DFT code that needed more memory: 297 s on 8 vCPUs (Intel Xeon).", "ωB97M-V single point (128 atoms): 1,506 s on 16 vCPUs (AMD EPYC)."]}